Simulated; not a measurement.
{"formula": "ScB9N", "space_group": "R-3m", "property": "dilute substitutional solute", "of": {"solute": "Al"}, "method": {"name": "r²SCAN supercell, relaxed in a fixed cell and corrected for its strain", "program": "dft", "known_error": "In pure non-magnetic metals, plain r²SCAN missed 22 measured heats of solution by 0.13 eV on average and up to 0.5, 32 changes of volume by 0.6 Å³ and up to 3.8, with transition metals' the worst, and 18 bindings with a vacancy by 0.07 eV and up to 0.2, and all three heats at saturation were 0.3 to 0.7 eV too high; no compound was checked."}, "notes": ["One atom of Al took the place of one of Sc or B or N in a supercell of 88 atoms that repeats every 9.2 Å, and the atoms were relaxed in the fixed cell. Each of five unlike sites was calculated.", "An element's sites are numbered in the order in which the structure lists them."], "values": {"replaces": "Sc", "heat_of_solution_from_its_element_eV": 0.36, "chemical_potential_of_the_replaced_atom_for_that_heat_from_its_element_eV": -3.3, "heat_of_solution_at_saturation_eV": 1.05, "change_of_volume_Å3_per_solute_atom": -1.2}, "structure": {"cell": {"a": 5.455, "c": 20.23}, "sites": [["Sc", "6c", 0, 0, 0.1967], ["B", "18h", 0.1081, 0.8919, 0.0678], ["B", "18h", 0.1086, 0.8914, 0.5351], ["B", "18h", 0.1565, 0.8435, 0.6816], ["N", "6c", 0, 0, 0.3043]], "relaxed_in": "r²SCAN", "starting_structure": "a guess, made by putting other elements into another crystal's structure, and relaxing or resizing it with learned potentials"}, "ground_state": {"method": "r²SCAN", "program": "dft", "energy_above_hull_meV_per_atom": 0, "magnetic_order": "none"}, "notes_on_the_results": {"notes": ["Its heat of solution on Sc is 0.36 eV, counted from fcc Al (space group Fm-3m). That is for the growth of the host that favours the solute most, with a chemical potential, counted from the element at 0 K, of −3.30 eV for Sc, in equilibrium with elemental B and solid BN from the Materials Project. The heat would be 3.13 eV on B3, 3.70 eV on B2, 3.87 eV on B1 and 4.21 eV on N, in the growth that favours each. So those differences needn't be site preferences. The Al prefers the site of Sc to that of B3 by 2.87 eV where the host is grown poorest in Sc, the site of Sc to that of B3 by 1.98 eV where it is poorest in B, and the site of Sc to that of B3 by 2.20 eV where it is poorest in N. At saturation the heat on Sc is 1.05 eV, with chemical potentials, counted from the elements at 0 K, of −0.52 eV for Al and −3.13 eV for Sc, in equilibrium with solid BN from the Materials Project, solid AlN from the Materials Project and solid ScAl₂B₂₈ (structure by analogy). That heat depends on how stable solid ScAl₂B₂₈ really is, for which only a predicted structure was used. The higher the heat at saturation, the less dissolves.", "With the Al on Sc, relaxing moves the nearest atoms: 1 N by 0.20 Å inwards; 3 B by 0.11 Å inwards. The Al ends 0.04 Å off the site, and as nearest neighbours has 1 N at 2.02 Å and 3 B at 2.37 Å. By the cell's stress and the host's bulk modulus, each atom of Al would shrink the crystal by 1.2 Å³, or 16% of a mean atom's volume. This state has no moments, and no run started with one on the solute.", "On B3 the Al would change the volume by +11.2 Å³, and has 1 N at 1.71 Å and 3 B at 2.01 Å. On B2 it would change the volume by +10.8 Å³, and has 5 B at 1.85 to 2.04 Å. On B1 it would change the volume by +11.4 Å³, and has 6 B at 1.84 to 2.04 Å. On N it would change the volume by +11.4 Å³, ends 1.24 Å off the site, and has 9 B at 1.97 to 2.29 Å.", "No site between the atoms was calculated. Each cell was relaxed again after the Al had been pushed 0.3 Å off its place, so that no symmetry could hold it. That gained no more than 0.02 eV. A lower form may still have been missed. Zero-point motion and the entropy of vibrations are left out."]}, "run_times": {"this_property": ["Choice of a supercell: 2 s on 16 vCPUs (AMD EPYC).", "r²SCAN single point, 13 runs: from 11 s (22 atoms, 972 k-points) to 3.0 min (88 atoms, 243 k-points) on 16 vCPUs, summing to 13 min.", "r²SCAN relaxation in a fixed cell, 15 runs (88 atoms, 3×3×3 k-mesh): from 26 s (5 steps) to 96 s (8 steps) on 16 vCPUs, summing to 14 min.", "Together these used 7.2 vCPU-hours.", "Its runs, timed or not, include those on the perfect crystal, but not any shared ones behind its elements' energies and its competing phases."]}}